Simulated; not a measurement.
{"formula": "Ba3FeNb2O9", "space_group": "C2/m", "property": "effective masses", "method": {"name": "r²SCAN+U without spin–orbit coupling or phonons, as the bare bands' conductivity masses, averaged over each edge's carriers at 300 K", "program": "The DFT code and BoltzTraP2 26.3.1"}, "notes": ["A carrier's mass is the harmonic mean over directions.", "The distance to the next band is the least at one k-point, among the states within 0.1 eV of the edge.", "The masses are averaged over magnetic domains.", "The moments are held in their order, which a real crystal may have lost at 300 K. Another order, even of nearly the same energy, can halve or double a heavy mass.", "These masses can depend strongly on the U, and with the same U two codes differed by a quarter in one of our tests. Real carriers in such a crystal may hop as small polarons, which are left out.", "The remaining notes are on the crystal's structure and ground state.", "In our tests on oxides, the gap in r²SCAN with a U missed measured ones by 0.5 eV on average, and was about as often too wide as too narrow.", "r²SCAN+U can choose the wrong magnetic order, or give one to a crystal that really has none.", "With a U, an order of the d orbitals can distort a crystal far more than it really does."], "caution": "Some of these results are doubtful; see the notes after them.", "structure": {"cell": {"a": 10.094, "b": 5.762, "c": 7.151, "beta": 90.28}, "sites": [["Ba", "2a", 0, 0, 0], ["Ba", "4i", 0.3346, 0, 0.6649], ["Fe", "2c", 0, 0, 0.5], ["Nb", "4i", 0.3333, 0, 0.176], ["O", "2b", 0, 0.5, 0], ["O", "4e", 0.25, 0.25, 0], ["O", "4i", 0.1746, 0, 0.3222], ["O", "8j", 0.0858, 0.2569, 0.6774]], "relaxed_in": "r²SCAN+U (U = 2.5 eV on Fe)", "starting_structure": "a calculated one, made by putting other elements into a structure from the Materials Project or the Crystallography Open Database and relaxing it with the learned potential PET-OMat"}, "values": {"electron_mass_mₑ": 1.0, "electron_masses_by_direction_mₑ": {"along b": 0.83, "at 8° from [101]": 0.95, "at 27° from c": 1.5}, "electron_density_of_states_mass_mₑ": 1.0, "effective_density_of_conduction_states_at_300_K_per_cm3": 2.5e+19, "distance_to_the_next_conduction_band_of_its_spin_eV": 0.09, "hole_mass_mₑ": 7.1, "hole_masses_by_direction_mₑ": {"at 4° from a": 3.3, "along b": 10, "at 4° from the normal to the ab plane": 49}, "hole_density_of_states_mass_mₑ": 9.8, "effective_density_of_valence_states_at_300_K_per_cm3": 7.8e+20, "distance_to_the_next_valence_band_of_its_spin_eV": 1.22}, "ground_state": {"method": "r²SCAN+U", "program": "dft", "energy_above_hull_meV_per_atom": 0, "magnetic_order": "antiferromagnetic"}, "notes_on_the_results": {"notes": ["The magnetic cell is twice as large as the crystal's primitive cell. That folds the bands, so the next band can be the same one, brought from another wavevector.", "The remaining notes are on the crystal's structure and ground state.", "The crystal's structure is within 0.1 Å of space group P-3m1.", "The crystal's relaxation began in space group P-3m1 with 15 atoms in the primitive cell, and didn't keep that symmetry.", "The lowest calculated mixture of competing phases rests on the fitted energy of Fe, with which that metal's compounds are usually off by 0.1 eV for each of its atoms, and seldom by over 0.3. Alloys and other metal-rich compounds of Fe are left out in r²SCAN+U, and one of them might lower the mixture."], "on_the_method": {"known_error": "We have no test on magnets or on bands as narrow as its holes', whose masses depend strongly on the functional and the U, and whose real carriers often hop as small polarons."}}, "run_times": {"this_property": ["r²SCAN+U single point with band energies, 5 runs (30 atoms, 120 k-points, spin-polarised): from 37 s (bands at 61 k-points) to 2.5 min (bands at 301 k-points) on 16 vCPUs (AMD EPYC), summing to 8.3 min.", "BoltzTraP2, band interpolation and Boltzmann transport (30 atoms, 10 bands, 593 irreducible k-points): 7 s on 4 vCPUs (AMD EPYC).", "Together these used 2.2 vCPU-hours."]}}